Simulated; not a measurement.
{"formula": "Mn3Co4Ge", "space_group": "I4/mmm", "property": "relaxed structure and formation energy", "method": {"name": "r²SCAN", "program": "dft", "known_error": "On magnetic metals in our tests, it missed measured formation enthalpies by 0.08 eV per atom and volumes by 2% on average. Its competing phases and elements may have used one too. Put on one zero, their energies agreed within 0.13 meV per atom in nine of ten, but about one magnetic run in fifty ended in another state."}, "notes": ["A learned potential took the relaxation's first steps, and DFT finished it. No distortion of lower symmetry was looked for, except any that an order of spins or orbitals brings, so the crystal may be unstable against one.", "The hull is built from a list of measured and predicted phases of these elements, in the same method. Most of those were relaxed by a learned potential and then loosely by DFT, which in a few left the potential's cell as it was.", "In our tests the cohesive energies of 22 transition metals missed by 0.4 eV per atom on average, and a compound carries its elements' errors in proportion.", "The states at the Fermi level are averaged over about 0.1 eV.", "A label such as Mn1 counts that element's sites, in the structure's order.", "The formation energy is relative to antiferromagnetic δ-Mn (lower in r²SCAN than its usual form), ferromagnetic fcc Co (lower in r²SCAN than its usual form) and diamond Ge.", "Our list of phases has no other structure of this formula, so none was compared.", "r²SCAN puts the magnetic metals Cr, Fe and Co too low in energy beside many of their compounds, so one that has been made can seem unstable, most of all where that element is among its competing phases. In our tests, the formation energies of CoSb, Co₂P, Zr₂Co, HfCo₂, FeGe, FeSi and Cr₃Si lay about 0.1 to 0.2 eV per atom above measured ones, but those of Pt's alloys with Cr or Fe (CrPt₃, FePt, FePt₃ and Fe₃Pt) lay about as far below.", "r²SCAN can give a metal moments that are too large, or that the real one lacks, and can choose the wrong order.", "r²SCAN's large moments on Mn made several metals' volumes over 5% too large in our tests."], "values": {"formation_energy_eV_per_atom": -0.194, "energy_above_hull_meV_per_atom": 37, "cohesive_energy_eV_per_atom": 4.25, "band_gap_eV": 0.0, "states_at_fermi_level_per_eV_per_atom": 0.63, "unenhanced_sommerfeld_coefficient_mJ_per_K2_per_mol_of_atoms": 1.48, "density_g_per_cm3": 8.55, "volume_Å3_per_atom": 11.49, "magnetic_order": "ferromagnetic", "kind_of_order_is_decided_in_this_method": true, "net_moment_μB_per_formula_unit": 13.02, "dimensions_of_bonding": 3, "is_polar": false, "nearest_neighbours_Å": {"Mn–Co": 2.45, "Co–Ge": 2.47}, "neighbours": {"Mn1": "8 Co at 2.47 Å, 4 Ge at 2.84 Å and 2 Mn at 2.86 Å", "Mn2": "8 Co (4 at 2.45 and 4 at 2.47 Å), 1 Ge at 2.84 Å and 5 Mn (4 at 2.84 and 1 at 2.86 Å)", "Co": "6 Mn (2 at 2.45 and 4 at 2.47 Å), 2 Ge at 2.47 Å and 6 Co (5 at 2.84 and 1 at 2.86 Å)", "Ge": "8 Co at 2.47 Å and 6 Mn at 2.84 Å"}, "lowest_mixture_of_other_formulas": [{"formula": "Co2MnGe", "space_group": "Fm-3m", "share_of_atoms": 0.5, "formation_energy_eV_per_atom": -0.272, "structure_is_from": "the Materials Project"}, {"formula": "MnCo2", "space_group": "Cmmm", "share_of_atoms": 0.25, "formation_energy_eV_per_atom": -0.151, "structure_is_from": "our own calculations"}, {"formula": "Mn2Co", "space_group": "I4/mmm", "share_of_atoms": 0.25, "formation_energy_eV_per_atom": -0.227, "structure_is_from": "our own calculations"}], "energy_above_that_mixture_meV_per_atom": 37}, "structure": {"cell": {"a": 4.016, "c": 11.394}, "sites": [["Mn", "2a", 0, 0, 0], ["Mn", "4e", 0, 0, 0.251], ["Co", "8g", 0, 0.5, 0.1255], ["Ge", "2b", 0, 0, 0.5]], "relaxed_in": "r²SCAN", "before_relaxation": {"source": "a calculated one from the Alexandria database", "space_group": "I4/mmm", "cell": {"a": 4.039, "c": 11.468}, "sites": [["Mn", "2a", 0, 0, 0], ["Mn", "4e", 0, 0, 0.2509], ["Co", "8g", 0, 0.5, 0.1263], ["Ge", "2b", 0, 0, 0.5]]}}, "notes_on_the_results": {"notes": ["The relaxed crystal is itself among the listed phases, one from Alexandria."]}, "run_times": {"relaxation_and_ground_state": ["The learned potential PET-OMat, first guess at the structure, which DFT may not use (8 atoms): 7 s on 4 vCPUs (Intel Xeon).", "r²SCAN single point, 11 runs (spin-polarised): from 9 s (8 atoms, 100 k-points) to 32 s (16 atoms, 256 k-points, light settings) on 4 vCPUs (AMD EPYC), summing to 3.9 min.", "r²SCAN single point, 9 runs (16 atoms, spin-polarised): from 10 s to 15 s (both of those: 256 k-points, light settings) on 16 vCPUs (AMD EPYC), summing to 1.9 min.", "r²SCAN relaxation, 6 runs (spin-polarised): from 6 s (16 atoms, 196 k-points, 2 steps) to 47 s (16 atoms, 200 k-points, 14 steps) on 16 vCPUs, summing to 2.0 min.", "r²SCAN single point (8 atoms, 512 k-points, spin-polarised, light settings): 3.1 min on 4 vCPUs (AMD EPYC).", "r²SCAN single point with band energies (8 atoms, 864 k-points, bands at 187 k-points, spin-polarised): 15 s on 16 vCPUs (Intel Xeon).", "r²SCAN single point with band energies (8 atoms, 864 k-points, bands at 7 k-points, spin-polarised): 16 s on 4 vCPUs (AMD EPYC).", "Together these used 95 vCPU-minutes."]}}